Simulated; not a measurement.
{"material": "amorphous Ta₇₅La₁₉Zn₆ oxide", "family": "optical oxide films and glasses", "design": {"base": "Ta", "second": "La", "second_percent": 19, "third": "Zn", "third_percent": 6, "fourth": null, "fourth_percent": 0}, "nominal_atomic_percent": {"La": 5.9, "O": 68.94, "Ta": 23.29, "Zn": 1.86}, "method": "One cell of this glass, which learned potentials quenched from the melt and DFT then relaxed. One cell's values scatter about the glass's. Springs kept the hot anions from pairing. So fast a quench leaves more disorder than a real glass has, and the composition may really crystallise or unmix. VASP then calculated the cells in r²SCAN+rVV10 at one k-point, without spin. A cell counts as relaxed if no force is over 0.15 eV/Å. A learned potential proposes how the ions follow a strain or a field, and directions in which it slides are pinned. That can leave one cell's modulus a fifth too high. The moduli are Voigt's averages, an upper bound. Neighbours are counted within 1.32 times the cation's usual distance to its three nearest anions, and their means are over the cations. The mean bond length averages each kind of bond's median. The formation energy is from the elements' crystals and molecules, whose runs had their own cutoff and k-meshes, with no correction. The electrons' responses are plain r²SCAN's. The spectrum is of independent electrons on a finer mesh, with the empty bands raised by HSE06's shift. Tauc's line is fitted where α is 30,000 to 200,000 per cm, and no gap is given where it ends well below the cells' lowest transitions. The index is at 633 nm, from ε∞ in a finite field, with that spectrum's dispersion.", "check_against_measurements": {"summary": "Against measurements on dense films and bulk glasses of oxides and oxynitrides, this method's mean error, and its root-mean-square error in a change, were: density 1% low and 5% (45 cases); Young's modulus 18% low and 21% (29 cases); index 1% high and 3% (34 cases); dielectric constant κ 3% low and 37% (76 cases); Tauc gap 13% low and 23% (31 cases, and 1 with no value). Over amorphous materials of all sorts, they were 1% high and 2% for 50 bond lengths, and 1% high and 13% for 53 coordination numbers. No formation energy or thermal conductivity was compared.", "properties": {"density": {"bar": "met", "least_change_taken_as_resolved": "12%"}, "Young's modulus": {"bar": "missed, with an error in a change of 21% (23% among films), against a bar of 11% and 64% for predicting no change", "least_change_taken_as_resolved": "26%"}, "refractive index": {"bar": "missed, with an error in a change of 4.1% among films, against a bar of 3.5% and 19% for predicting no change", "least_change_taken_as_resolved": "7%"}, "dielectric constant κ": {"bar": "missed, with an error in a change of 37% (45% among films), against a bar of 15% and 90% for predicting no change", "least_change_taken_as_resolved": "57%"}, "Tauc gap": {"bar": "missed, with an error in a change of 23%, against a bar of 9% and 39% for predicting no change", "least_change_taken_as_resolved": "26%"}, "mean bond length": {"bar": "missed, with an error in a change of 2.7% among films, against a bar of 2% and 22% for predicting no change", "least_change_taken_as_resolved": "4%"}, "mean coordination number": {"bar": "missed, with an error in a change of 13% (15% among films), against a bar of 10% and 69% for predicting no change", "least_change_taken_as_resolved": "17%"}}}, "atoms_in_the_cell": {"La": 6, "O": 71, "Ta": 24, "Zn": 2}, "density_g_per_cm3": 7.041, "youngs_modulus_gpa": 63.101, "mean_coordination": 5.656, "mean_bond_length_angstrom": 2.078, "formation_energy_ev_per_atom": -3.105, "static_dielectric_constant": 18.179, "refractive_index": 2.032, "tauc_gap_ev": 4.936, "bulk_modulus_gpa": 46.674, "shear_modulus_gpa": 24.752, "electronic_dielectric_constant": 3.975, "hse06_gap_between_levels_at_gamma_ev": 4.916, "failures": [], "structure_from_the_learned_potential": {"cubic_cell_side_angstrom": 11.518, "positions_angstrom": {"La": [[1.126, 6.466, 0.881], [8.983, 7.314, 7.492], [1.942, 1.211, 9.782], [7.976, 2.909, 7.107], [8.298, 0.607, 0.741], [4.406, 9.047, 10.169]], "O": [[7.467, 5.401, 7.395], [6.969, 8.202, 2.953], [6.273, 1.291, 7.033], [2.737, 0.07, 7.686], [8.36, 7.965, 0.499], [6.357, 10.975, 4.428], [1.982, 6.068, 7.77], [9.297, 6.757, 5.285], [1.355, 1.619, 3.0], [6.542, 3.476, 8.949], [3.611, 3.098, 3.71], [10.032, 3.154, 8.309], [7.385, 8.861, 8.43], [5.621, 10.716, 8.809], [2.464, 4.957, 4.979], [6.804, 9.862, 10.948], [9.19, 10.438, 4.58], [5.123, 7.077, 7.36], [3.477, 11.022, 10.739], [10.165, 1.972, 5.976], [0.759, 8.371, 10.979], [4.552, 4.901, 1.679], [1.395, 3.422, 8.309], [0.202, 6.436, 4.277], [2.433, 8.529, 8.914], [4.375, 0.454, 2.891], [1.886, 4.267, 1.966], [5.091, 3.579, 11.176], [10.474, 5.903, 0.716], [8.352, 1.678, 4.169], [2.398, 7.719, 5.396], [9.043, 6.252, 9.71], [0.11, 11.501, 5.301], [11.328, 4.768, 6.252], [7.373, 8.635, 5.716], [4.714, 6.307, 4.07], [9.163, 10.455, 10.461], [8.981, 5.009, 2.884], [10.649, 8.523, 9.098], [11.359, 3.851, 3.788], [3.285, 1.884, 0.815], [4.034, 4.482, 8.606], [3.324, 5.561, 11.085], [4.379, 1.584, 9.101], [0.436, 1.373, 0.185], [2.113, 3.467, 10.71], [11.037, 10.38, 0.963], [8.781, 4.026, 5.157], [5.51, 7.484, 0.537], [3.908, 1.063, 5.719], [5.734, 6.091, 9.783], [8.054, 2.663, 1.637], [4.851, 10.259, 6.407], [0.268, 10.995, 9.629], [0.079, 7.439, 7.052], [10.433, 0.739, 2.725], [7.425, 1.044, 9.935], [4.993, 9.869, 1.175], [4.469, 9.239, 3.853], [0.926, 6.01, 9.993], [2.515, 7.592, 2.366], [8.812, 11.233, 7.89], [5.716, 0.998, 0.306], [0.51, 1.124, 7.604], [7.271, 5.221, 0.454], [2.483, 10.727, 4.843], [5.143, 4.303, 6.273], [7.699, 10.403, 2.074], [1.497, 2.404, 5.589], [2.246, 11.009, 1.523], [6.239, 3.87, 3.755]], "Ta": [[1.19, 6.28, 5.869], [10.03, 5.323, 4.453], [1.837, 0.55, 6.047], [0.619, 0.372, 1.657], [7.618, 10.555, 9.212], [3.269, 3.731, 0.75], [7.519, 9.59, 4.161], [2.362, 4.789, 9.254], [4.373, 11.091, 4.507], [10.966, 9.739, 10.674], [4.139, 0.057, 0.978], [5.448, 5.639, 0.103], [3.482, 7.705, 3.884], [0.883, 7.577, 8.875], [7.99, 3.391, 3.335], [5.68, 5.431, 7.944], [11.381, 3.004, 7.121], [4.782, 0.357, 7.484], [6.778, 8.956, 1.161], [4.575, 4.461, 4.53], [5.843, 2.181, 10.095], [9.982, 0.619, 4.527], [8.836, 6.233, 11.492], [1.601, 3.293, 3.754]], "Zn": [[10.58, 0.049, 8.116], [5.914, 8.739, 6.943]]}}, "structure_relaxed_by_dft": {"cubic_cell_side_angstrom": 11.496, "positions_angstrom": {"La": [[1.131, 6.448, 0.88], [8.938, 7.341, 7.495], [1.937, 1.197, 9.779], [7.941, 2.944, 7.077], [8.29, 0.595, 0.758], [4.446, 9.014, 10.149]], "O": [[7.451, 5.407, 7.375], [6.932, 8.161, 2.974], [6.257, 1.313, 7.059], [2.725, 0.085, 7.661], [8.379, 7.936, 0.527], [6.378, 10.957, 4.485], [1.953, 6.045, 7.741], [9.295, 6.764, 5.296], [1.338, 1.609, 3.041], [6.506, 3.499, 8.932], [3.587, 3.089, 3.644], [9.983, 3.198, 8.289], [7.279, 8.824, 8.472], [5.603, 10.738, 8.832], [2.457, 4.959, 4.925], [6.855, 9.869, 10.963], [9.188, 10.405, 4.599], [5.077, 7.058, 7.322], [3.448, 10.971, 10.732], [10.108, 1.969, 5.977], [0.771, 8.324, 10.922], [4.506, 4.932, 1.682], [1.37, 3.401, 8.303], [0.192, 6.444, 4.239], [2.474, 8.486, 8.903], [4.467, 0.464, 2.877], [1.846, 4.247, 1.944], [5.077, 3.56, 11.178], [10.471, 5.844, 0.741], [8.329, 1.686, 4.103], [2.401, 7.712, 5.38], [9.046, 6.246, 9.709], [0.111, 11.496, 5.266], [11.308, 4.776, 6.231], [7.373, 8.598, 5.742], [4.738, 6.313, 4.082], [9.176, 10.487, 10.451], [8.913, 5.072, 2.846], [10.625, 8.522, 9.077], [11.305, 3.862, 3.758], [3.283, 1.85, 0.823], [4.002, 4.464, 8.548], [3.297, 5.539, 11.049], [4.352, 1.604, 9.105], [0.481, 1.328, 0.231], [2.118, 3.438, 10.694], [11.059, 10.311, 0.987], [8.757, 4.024, 5.096], [5.52, 7.471, 0.518], [3.912, 1.107, 5.716], [5.68, 6.082, 9.754], [8.065, 2.684, 1.575], [4.825, 10.258, 6.419], [0.28, 10.963, 9.614], [0.092, 7.476, 7.023], [10.398, 0.714, 2.704], [7.442, 1.046, 9.882], [5.003, 9.827, 1.159], [4.479, 9.251, 3.857], [0.896, 5.975, 9.959], [2.533, 7.565, 2.351], [8.829, 11.07, 7.861], [5.703, 0.98, 0.27], [0.494, 1.123, 7.582], [7.249, 5.186, 0.436], [2.498, 10.745, 4.815], [5.15, 4.284, 6.231], [7.703, 10.362, 2.116], [1.476, 2.444, 5.592], [2.286, 10.946, 1.61], [6.201, 3.842, 3.695]], "Ta": [[1.165, 6.304, 5.858], [9.998, 5.341, 4.406], [1.828, 0.586, 6.017], [0.64, 0.329, 1.708], [7.595, 10.538, 9.216], [3.263, 3.702, 0.756], [7.519, 9.558, 4.178], [2.339, 4.771, 9.239], [4.394, 11.103, 4.512], [10.94, 9.716, 10.664], [4.127, 0.034, 0.99], [5.432, 5.621, 0.101], [3.499, 7.704, 3.873], [0.897, 7.569, 8.87], [7.958, 3.412, 3.28], [5.648, 5.414, 7.915], [11.345, 3.01, 7.109], [4.75, 0.38, 7.494], [6.787, 8.911, 1.188], [4.543, 4.461, 4.495], [5.844, 2.17, 10.081], [9.942, 0.625, 4.518], [8.834, 6.192, 11.492], [1.588, 3.319, 3.74]], "Zn": [[10.593, 11.46, 8.042], [5.877, 8.727, 6.924]]}}, "run_times": ["melt and quench on the learned potential PET-MAD-S 1.6 (with VASP's single points, to correct its pressure), 6 runs (103 atoms): 10,036 to 11,894 s each on 4 vCPUs (AMD EPYC).", "r²SCAN+rVV10 relaxation in VASP, 6 runs (103 atoms): 831 to 5,899 s each on 16 vCPUs (AMD EPYC, Intel Xeon).", "r²SCAN response to a field in VASP, 3 runs (103 atoms): 3,590 to 4,988 s each on 16 vCPUs (AMD EPYC).", "r²SCAN+rVV10 force constants in VASP, 3 runs (103 atoms): 1,680 to 2,270 s each on 16 vCPUs (AMD EPYC, Intel Xeon).", "r²SCAN+rVV10 elastic constants in VASP, 4 runs (103 atoms): 2,616 to 4,257 s each on 16 vCPUs (AMD EPYC, Intel Xeon).", "HSE06 levels in VASP, 3 runs (103 atoms): 337 to 348 s each on 16 vCPUs (AMD EPYC, Intel Xeon).", "r²SCAN optical spectrum in VASP, 3 runs (103 atoms): 890 to 1,189 s each on 16 vCPUs (AMD EPYC, Intel Xeon).", "r²SCAN+rVV10 elastic constants in VASP, with no result: 2,786 s on 16 vCPUs (AMD EPYC)."]}